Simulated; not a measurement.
{"formula": "VGe2", "space_group": "Fddd", "property": "magnetic moments under pressure", "method": {"name": "r²SCAN, from cells of slightly less and more volume with the shape and atoms relaxed, at 0 K", "program": "dft", "known_error": "In our tests of r²SCAN on three strongly magnetic metals, the net moment's fall with pressure was within 12% of the measured one in two of them, but three times too small in YFe₂, and in 29 crystals whose d ln m/d ln V was 1 or more, another meta-GGA found no magnetic order in half, and typically differed by a factor of two in the rest."}, "caution": "The crystal's structure or ground state is in some doubt; see the notes after the results.", "structure": {"origin_choice": 2, "cell": {"a": 5.055, "b": 8.804, "c": 16.947}, "sites": [["V", "16g", 0.125, 0.125, 0.2525], ["Ge", "16f", 0.125, 0.2934, 0.125], ["Ge", "16g", 0.125, 0.125, 0.5422]], "relaxed_in": "r²SCAN", "starting_structure": "a calculated one from the Alexandria database"}, "values": {"log_moment_slope_with_log_volume": 5.67, "hydrostatic_bulk_modulus_GPa": 129}, "ground_state": {"method": "r²SCAN", "program": "dft", "energy_above_hull_meV_per_atom": 132, "magnetic_order": "ferromagnetic", "kind_of_order_is_decided_in_this_method": false}, "notes_on_the_results": {"notes": ["With 2% less and more volume (steps of 0.02 in ln V), and the shape and atoms relaxed, in the same magnetic order, the pressure changes by +2.69 and −2.45 GPa, which is a bulk modulus of 129 GPa. Each 1% of volume changes a by 0.35%, b by 0.33% and c by 0.31%.", "The integral of the spin density's size, which is 0.07 μB per atom, changes by −11.33% when squeezed and by +11.35% when stretched, so d ln m/d ln V is 5.67. The net moment changes by −0.018 and +0.018 μB per formula unit.", "The remaining notes are on the crystal's structure and ground state.", "Another structure of this formula, one from the Materials Project in space group P6_222, lies 37 meV per atom below the crystal.", "The magnetic order is undecided, since the lowest states are too close to rank with confidence. DFT often gives a metal weak moments that the real one lacks, so this one's may not be real."]}, "run_times": {"this_property": ["r²SCAN relaxation in a fixed cell, 6 runs (12 atoms, 480 k-points, spin-polarised): from 29 s (2 steps) to 90 s (4 steps) on 16 vCPUs (Intel Xeon), summing to 5.9 min."]}}